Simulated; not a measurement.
{"material": "amorphous Sn₀.₈La₀.₂O₁.₉ on 4H-SiC", "family": "amorphous insulators on GaN and silicon carbide", "design": {"channel": "4H-SiC", "host": "Sn", "guest": "La", "share": 0.2, "nitrogen": 0}, "what": "one cell of amorphous Sn₀.₈La₀.₂O₁.₉", "formula": "La8Sn32O76", "method": "Quenched from the melt with the learned potential PET-MAD, which also gave the vibrations, and relaxed with its cell in r²SCAN (our DFT code). The gap with vibrations is from one snapshot, so its difference from the gap at rest is noisy. A gap is at Γ. It passes over one filled level for every 20 anions, and up to as many empty ones that are spread over fewer than ten atoms. The optical permittivity is from r²SCAN in VASP.", "check_against_measurements": {"summary": "Barriers for holes were compared with 18 photoemission values from three groups, mostly of simple oxides on GaN. A change of insulator within one group's values was 0.63 eV off, against 1.03 eV for predicting no change, but among the metal oxides alone it was hardly better than predicting no change. Barriers for electrons failed the same check (1.6 eV off, no better than no change), and oxynitrides, the interface's own dipole and the other properties are unchecked.", "properties": {"barrier for holes": {"bar": "missed, with an error in a change of 0.63 eV, where 0.5 was allowed and predicting no change gives 1.03", "least_change_taken_as_resolved": "0.65 eV"}}, "failed": {"barrier for electrons": "an error in a change of 1.63 eV, against a bar of 0.50 and 1.60 for predicting no change"}}, "known_limit": "Against 12 measured cases on GaN and SiC, ten of this method's conduction edges were within about 0.8 eV, as often high as low. MgO's was about 3 eV too low, and that of an oxide of Al and Ti 1.5 eV too high. So a change in the barrier for electrons between insulators was no better than predicting none.", "caveats": ["By our own rule, a cell is partly crystallised if its cations' strongest Bragg peak is over half a perfect crystal's. Glassy ones have 0.15 to 0.4 of it, and some lie between.", "The hybrid's gaps of these glasses can miss those of real films by about 2 eV either way. Silica's is 9.9 eV against a measured 8.9 (Afanas'ev and Stesmans, 2000), and MgO's barriers on GaN are 2.3 eV for holes and 0.1 for electrons, against a measured 1.2 and 2.8 (Supardan and colleagues, 2019)."], "quench_ps": 13.8, "partly_crystallised": false, "density_g_cm3": 5.857, "optical_permittivity_zz": 3.823, "gap_ev": {"r2scan": 2.25, "hse06": 3.264, "dielectric_dependent_pbe0": 4.107, "dielectric_dependent_pbe0_with_vibrations": 4.003}, "cations": {"La": {"anions_around": 6.625, "median_bond_angstrom": 2.473}, "Sn": {"anions_around": 5.5, "median_bond_angstrom": 2.055}}, "largest_force_left_ev_angstrom": 0.042, "structure_from_learned_potential": {"lattice_angstrom": [[12.009, 0.0, 0.0], [0.0, 12.009, 0.0], [0.0, 0.0, 12.009]], "sites_fractional": [["O", 0.3049, 0.6307, 0.4727], ["O", 0.7062, 0.1761, 0.3036], ["O", 0.4645, 0.0105, 0.2591], ["O", 0.4719, 0.565, 0.66], ["Sn", 0.3147, 0.6472, 0.6523], ["O", 0.8586, 0.4719, 0.7669], ["O", 0.7462, 0.6243, 0.2885], ["Sn", 0.899, 0.0967, 0.8986], ["Sn", 0.334, 0.189, 0.9865], ["Sn", 0.3955, 0.7728, 0.4267], ["O", 0.7509, 0.8875, 0.5904], ["La", 0.4598, 0.2019, 0.6433], ["Sn", 0.5506, 0.525, 0.5144], ["O", 0.0486, 0.0918, 0.8275], ["Sn", 0.1978, 0.5286, 0.3973], ["O", 0.2259, 0.283, 0.9025], ["Sn", 0.4234, 0.4811, 0.0326], ["Sn", 0.8798, 0.8473, 0.494], ["Sn", 0.6518, 0.7245, 0.3972], ["Sn", 0.1594, 0.187, 0.7458], ["O", 0.123, 0.1052, 0.6013], ["O", 0.4963, 0.376, 0.503], ["O", 0.9734, 0.1797, 0.3133], ["O", 0.7512, 0.9248, 0.134], ["Sn", 0.8487, 0.6331, 0.7449], ["Sn", 0.3837, 0.7743, 0.9256], ["O", 0.0433, 0.9939, 0.2118], ["O", 0.6722, 0.6321, 0.5371], ["O", 0.4812, 0.8361, 0.0592], ["O", 0.1802, 0.7481, 0.6196], ["O", 0.0606, 0.2704, 0.1209], ["La", 0.1271, 0.8119, 0.2678], ["O", 0.7196, 0.3099, 0.0548], ["O", 0.5458, 0.8383, 0.464], ["O", 0.6381, 0.1254, 0.957], ["O", 0.9336, 0.7998, 0.1784], ["Sn", 0.7703, 0.7623, 0.1928], ["Sn", 0.05, 0.6641, 0.5734], ["O", 0.2656, 0.8731, 0.0102], ["O", 0.1472, 0.6146, 0.2673], ["O", 0.4527, 0.1787, 0.8511], ["O", 0.9763, 0.9567, 0.9695], ["O", 0.0225, 0.6349, 0.7442], ["O", 0.2546, 0.0568, 0.8026], ["O", 0.602, 0.7836, 0.2435], ["Sn", 0.5809, 0.2681, 0.3932], ["O", 0.4378, 0.0554, 0.0274], ["O", 0.7969, 0.0847, 0.7804], ["O", 0.3662, 0.0572, 0.5432], ["O", 0.0624, 0.5275, 0.4873], ["O", 0.1308, 0.502, 0.8897], ["O", 0.1926, 0.0884, 0.0305], ["Sn", 0.3619, 0.324, 0.2545], ["Sn", 0.8388, 0.274, 0.3587], ["O", 0.8436, 0.7389, 0.87], ["O", 0.3863, 0.4723, 0.8636], ["Sn", 0.5492, 0.5217, 0.807], ["O", 0.8599, 0.1181, 0.0704], ["O", 0.3587, 0.7753, 0.2564], ["O", 0.5038, 0.6294, 0.3898], ["O", 0.5283, 0.3426, 0.25], ["La", 0.6308, 0.0817, 0.1515], ["Sn", 0.9798, 0.4102, 0.8553], ["O", 0.8965, 0.2305, 0.5109], ["La", 0.2522, 0.9333, 0.6434], ["O", 0.2852, 0.6858, 0.8192], ["O", 0.4567, 0.3054, 0.0313], ["O", 0.5698, 0.0346, 0.7027], ["O", 0.2463, 0.9872, 0.233], ["O", 0.8866, 0.7001, 0.5928], ["O", 0.3972, 0.7833, 0.6071], ["O", 0.1779, 0.1313, 0.3676], ["O", 0.5844, 0.4727, 0.9676], ["O", 0.2753, 0.8901, 0.4295], ["Sn", 0.9133, 0.9596, 0.1223], ["Sn", 0.3693, 0.9438, 0.1339], ["Sn", 0.4791, 0.7025, 0.1657], ["Sn", 0.1478, 0.9762, 0.9177], ["O", 0.6449, 0.8917, 0.8693], ["O", 0.3019, 0.4348, 0.1358], ["La", 0.7634, 0.088, 0.6041], ["Sn", 0.0329, 0.1325, 0.464], ["O", 0.2467, 0.3819, 0.3575], ["La", 0.5817, 0.8386, 0.668], ["O", 0.0267, 0.7808, 0.4443], ["Sn", 0.12, 0.6896, 0.8686], ["O", 0.2271, 0.513, 0.6595], ["O", 0.1027, 0.6813, 0.0281], ["O", 0.5909, 0.3584, 0.7766], ["La", 0.1162, 0.5043, 0.1019], ["Sn", 0.8963, 0.2928, 0.0793], ["O", 0.2866, 0.2831, 0.6875], ["Sn", 0.5981, 0.2902, 0.9321], ["O", 0.127, 0.8496, 0.8159], ["O", 0.3671, 0.6457, 0.0414], ["O", 0.9122, 0.264, 0.911], ["O", 0.944, 0.4479, 0.0165], ["O", 0.6995, 0.6761, 0.0653], ["O", 0.2931, 0.2046, 0.1632], ["O", 0.7812, 0.8289, 0.3631], ["Sn", 0.1332, 0.1382, 0.1961], ["O", 0.8645, 0.3704, 0.2244], ["O", 0.7088, 0.3826, 0.3912], ["O", 0.5085, 0.5433, 0.1698], ["Sn", 0.6831, 0.7397, 0.9149], ["Sn", 0.3363, 0.0513, 0.3781], ["La", 0.6869, 0.4654, 0.1853], ["O", 0.4146, 0.2063, 0.3724], ["O", 0.6165, 0.181, 0.5261], ["O", 0.9301, 0.0038, 0.4966], ["Sn", 0.2428, 0.4128, 0.7894], ["O", 0.4222, 0.8977, 0.8175], ["O", 0.0805, 0.3374, 0.7451], ["O", 0.5205, 0.6841, 0.8758], ["O", 0.6806, 0.6313, 0.7688], ["Sn", 0.532, 0.0241, 0.8671]]}, "structure_after_r2scan": {"lattice_angstrom": [[12.101, -0.038, -0.23], [-0.038, 11.996, 0.102], [-0.23, 0.102, 11.97]], "sites_fractional": [["O", 0.3084, 0.6293, 0.4734], ["O", 0.7003, 0.1698, 0.3072], ["O", 0.4592, 0.0037, 0.267], ["O", 0.467, 0.5615, 0.6607], ["Sn", 0.3143, 0.6481, 0.6515], ["O", 0.861, 0.4712, 0.7623], ["O", 0.7464, 0.6239, 0.2941], ["Sn", 0.9043, 0.0997, 0.897], ["Sn", 0.3358, 0.1861, 0.9866], ["Sn", 0.3955, 0.7746, 0.4274], ["O", 0.7527, 0.8981, 0.5936], ["La", 0.4602, 0.2056, 0.643], ["Sn", 0.5418, 0.5292, 0.5168], ["O", 0.0454, 0.0902, 0.8183], ["Sn", 0.196, 0.528, 0.4025], ["O", 0.2267, 0.2789, 0.8995], ["Sn", 0.4246, 0.4798, 0.0346], ["Sn", 0.876, 0.8532, 0.4991], ["Sn", 0.6518, 0.723, 0.3978], ["Sn", 0.1597, 0.1869, 0.7435], ["O", 0.1291, 0.1073, 0.5967], ["O", 0.5014, 0.3768, 0.5007], ["O", 0.9613, 0.1705, 0.311], ["O", 0.7543, 0.9217, 0.1324], ["Sn", 0.8435, 0.6319, 0.7399], ["Sn", 0.3869, 0.7751, 0.925], ["O", 0.0434, 0.9938, 0.2109], ["O", 0.6699, 0.6278, 0.5389], ["O", 0.4793, 0.8365, 0.0629], ["O", 0.1792, 0.7455, 0.6153], ["O", 0.0636, 0.2692, 0.1253], ["La", 0.1232, 0.8156, 0.2785], ["O", 0.728, 0.3164, 0.0478], ["O", 0.5475, 0.8374, 0.4615], ["O", 0.6332, 0.1215, 0.9737], ["O", 0.9338, 0.7993, 0.1827], ["Sn", 0.7723, 0.7614, 0.1974], ["Sn", 0.0439, 0.665, 0.5713], ["O", 0.2658, 0.8709, 0.0049], ["O", 0.1482, 0.6178, 0.2705], ["O", 0.4519, 0.1757, 0.8529], ["O", 0.9784, 0.9553, 0.9677], ["O", 0.0185, 0.636, 0.7399], ["O", 0.2518, 0.0553, 0.8041], ["O", 0.604, 0.7831, 0.2406], ["Sn", 0.5833, 0.2696, 0.3926], ["O", 0.4332, 0.0521, 0.034], ["O", 0.7877, 0.0918, 0.7884], ["O", 0.3704, 0.052, 0.5453], ["O", 0.0593, 0.5308, 0.4837], ["O", 0.1354, 0.5025, 0.8851], ["O", 0.1916, 0.0865, 0.0269], ["Sn", 0.3596, 0.3246, 0.2576], ["Sn", 0.8371, 0.2695, 0.3545], ["O", 0.84, 0.7438, 0.8576], ["O", 0.3847, 0.4746, 0.8644], ["Sn", 0.546, 0.5204, 0.8117], ["O", 0.8693, 0.1179, 0.0655], ["O", 0.3582, 0.7785, 0.254], ["O", 0.4999, 0.6324, 0.3865], ["O", 0.5243, 0.3436, 0.2503], ["La", 0.6226, 0.0603, 0.1666], ["Sn", 0.9854, 0.4107, 0.8518], ["O", 0.9035, 0.2334, 0.5098], ["La", 0.2531, 0.9324, 0.6457], ["O", 0.2859, 0.6898, 0.816], ["O", 0.4562, 0.3049, 0.0298], ["O", 0.5691, 0.042, 0.7091], ["O", 0.2446, 0.9875, 0.231], ["O", 0.8798, 0.6993, 0.5873], ["O", 0.3989, 0.7838, 0.6061], ["O", 0.1764, 0.1301, 0.3644], ["O", 0.5829, 0.4729, 0.9737], ["O", 0.2737, 0.8884, 0.4278], ["Sn", 0.914, 0.9582, 0.1181], ["Sn", 0.3638, 0.9375, 0.1364], ["Sn", 0.475, 0.7011, 0.17], ["Sn", 0.1457, 0.9736, 0.9139], ["O", 0.6434, 0.8907, 0.8748], ["O", 0.304, 0.4363, 0.1359], ["La", 0.7717, 0.0988, 0.6065], ["Sn", 0.0335, 0.1332, 0.4599], ["O", 0.2497, 0.3852, 0.3603], ["La", 0.5805, 0.8558, 0.6663], ["O", 0.0197, 0.7879, 0.448], ["Sn", 0.1232, 0.6894, 0.8611], ["O", 0.2263, 0.5134, 0.6567], ["O", 0.1011, 0.6821, 0.0195], ["O", 0.585, 0.3576, 0.7827], ["La", 0.12, 0.5125, 0.1021], ["Sn", 0.9014, 0.2936, 0.0771], ["O", 0.287, 0.2831, 0.6876], ["Sn", 0.5969, 0.2865, 0.9384], ["O", 0.1235, 0.8502, 0.8089], ["O", 0.367, 0.6445, 0.0403], ["O", 0.92, 0.2655, 0.9089], ["O", 0.9524, 0.4482, 0.0128], ["O", 0.7139, 0.674, 0.0647], ["O", 0.2954, 0.2047, 0.1623], ["O", 0.7782, 0.831, 0.3656], ["Sn", 0.1392, 0.1333, 0.1887], ["O", 0.8667, 0.3679, 0.2212], ["O", 0.714, 0.3783, 0.3845], ["O", 0.5131, 0.5446, 0.171], ["Sn", 0.6859, 0.7365, 0.9133], ["Sn", 0.3353, 0.0513, 0.3792], ["La", 0.6913, 0.4665, 0.1811], ["O", 0.414, 0.2056, 0.3756], ["O", 0.6173, 0.1827, 0.5295], ["O", 0.9322, 0.0069, 0.5032], ["Sn", 0.2425, 0.4116, 0.7875], ["O", 0.4215, 0.9008, 0.8171], ["O", 0.0807, 0.3373, 0.7413], ["O", 0.5215, 0.6843, 0.8774], ["O", 0.6792, 0.6215, 0.7744], ["Sn", 0.5324, 0.0238, 0.8732]]}, "run_times": ["r²SCAN and HSE06 on the channel's crystal in our DFT code (8 atoms): 8 s on 16 vCPUs (Intel Xeon).", "melt, quench and vibrations of the glass with PET-MAD, 6 runs (116 atoms): 1,493 to 1,889 s each on 4 vCPUs (AMD EPYC, Intel Xeon).", "r²SCAN relaxation of the glass in our DFT code, 6 runs (116 atoms): 153 to 797 s each on 16 vCPUs (AMD EPYC, Intel Xeon).", "levels of the glass in our DFT code, once with HSE06 and twice with dielectric-dependent PBE0, 6 runs (116 atoms): 384 to 1,039 s each on 16 vCPUs (AMD EPYC, Intel Xeon).", "melt and quench of the insulator on the channel with PET-MAD, 10 runs (267 atoms): 679 to 1,746 s each on 16 vCPUs (AMD EPYC, Intel Xeon).", "r²SCAN relaxation of the stack in our DFT code, 10 runs (363 atoms): 185 to 957 s each on 16 vCPUs (AMD EPYC, Intel Xeon)."]}